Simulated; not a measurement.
{"formula": "Ba2CaS3", "space_group": "Immm", "property": "effective masses", "method": {"name": "r²SCAN+rVV10 without spin–orbit coupling or phonons, as the bare bands' conductivity masses, averaged over each edge's carriers at 300 K", "program": "The DFT code and BoltzTraP2 26.3.1", "known_error": "In our tests against HSE06 with spin–orbit coupling, r²SCAN's mean masses were 8% off for the electrons of 12 semiconductors and 13% off for the holes of nine, which were mostly too light."}, "notes": ["A carrier's mass is the harmonic mean over directions.", "The distance to the next band is the least at one k-point, among the states within 0.1 eV of the edge.", "Coordinates of k are in the reciprocal axes of the conventional cell.", "The remaining notes are on the crystal's structure and ground state.", "The gap in r²SCAN+rVV10 is typically 20 to 30% too narrow, by our tests."], "structure": {"cell": {"a": 4.321, "b": 6.219, "c": 13.119}, "sites": [["Ba", "4i", 0, 0, 0.3318], ["Ca", "2a", 0, 0, 0], ["S", "2d", 0.5, 0, 0.5], ["S", "4j", 0.5, 0, 0.1497]], "relaxed_in": "r²SCAN+rVV10", "starting_structure": "a calculated one from the Alexandria database"}, "values": {"electron_mass_mₑ": 0.45, "electron_masses_by_direction_mₑ": {"along a": 0.37, "along c": 0.41, "along b": 0.67}, "electron_density_of_states_mass_mₑ": 0.7, "effective_density_of_conduction_states_at_300_K_per_cm3": 1.5e+19, "conduction_bottom_at": "zone-boundary point k = (0, 0, 1)", "distance_to_the_next_conduction_band_eV": 0.66, "hole_mass_mₑ": 0.94, "hole_masses_by_direction_mₑ": {"along b": 0.57, "along a": 1.2, "along c": 1.6}, "hole_density_of_states_mass_mₑ": 2.4, "effective_density_of_valence_states_at_300_K_per_cm3": 9.3e+19, "valence_top_at": "Γ", "distance_to_the_next_valence_band_eV": 0.0}, "ground_state": {"method": "r²SCAN+rVV10", "program": "dft", "energy_above_hull_meV_per_atom": 62, "magnetic_order": "none"}, "run_times": {"this_property": ["r²SCAN+rVV10 single point with band energies (6 atoms, 48 k-points, bands at 65 k-points): 13 s on 4 vCPUs (Intel Xeon).", "r²SCAN+rVV10 single point with band energies, 5 runs (6 atoms, 48 k-points): from 5 s (bands at 258 k-points) to 22 s (bands at 283 k-points) on 16 vCPUs, summing to 55 s.", "BoltzTraP2, band interpolation and Boltzmann transport (6 atoms, 6 bands, 829 irreducible k-points): 32 s on 4 vCPUs (Intel Xeon).", "Together these used 18 vCPU-minutes."]}}